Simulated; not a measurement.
{"formula": "LiAg2GaF6", "space_group": "P2_1/c", "property": "refractive index and optical absorption", "method": {"name": "r²SCAN by independent particles, moved to HSE06's gap, without excitons, local fields, phonons or spin–orbit coupling", "program": "dft", "known_error": "In our tests on 54 crystals with direct gaps over 1.2 eV, it missed the refractive index measured below the gap by 3% on average, while Abbe numbers were about a quarter too high, and absorption near the edge was often only half the measured."}, "notes": ["The onsets rest on HSE06's gap, which is too narrow in such halides, and leave out excitons, which lower a real edge and so take back part of that error. In our tests on five, that gap lay from 1.5 eV under the measured edge of absorption to 0.3 above it.", "The remaining notes are on the crystal's structure and ground state.", "r²SCAN puts Cu's and Ag's filled d levels too high, so such a compound's gap is typically 1 to 2 eV too narrow, and can close."], "caution": "Some of these results are doubtful; see the notes after them.", "values": {"refractive_index_at_long_wavelengths": 1.6, "electronic_permittivity": 2.56, "refractive_index_at_589_nm": 1.61, "birefringence_at_long_wavelengths": 0.002, "birefringence_at_589_nm": 0.002, "abbe_number": 64, "onset_of_direct_absorption_at_1_per_μm_eV": 4.94, "onset_above_band_gap_eV": 0.77, "onset_of_direct_absorption_at_10_per_μm_eV": 7.06, "direct_absorption_at_589_nm_per_μm": 0, "efficiency_of_an_ideal_solar_cell_0.5_μm_thick_by_direct_absorption_percent": 0.0}, "structure": {"cell": {"a": 5.506, "b": 5.489, "c": 9.464, "beta": 125.64}, "sites": [["Li", "2a", 0, 0, 0], ["Ag", "4e", 0.2467, 0.0102, 0.7495], ["Ga", "2d", 0.5, 0, 0.5], ["F", "4e", 0.2133, 0.2292, 0.467], ["F", "4e", 0.2398, 0.7442, 0.4665], ["F", "4e", 0.3221, 0.0044, 0.258]], "relaxed_in": "r²SCAN", "starting_structure": "a calculated one from the Alexandria database"}, "ground_state": {"method": "r²SCAN", "program": "dft", "energy_above_hull_meV_per_atom": 0, "magnetic_order": "none"}, "notes_on_the_results": {"notes": ["Every transition is moved up by 1.53 eV, which makes the least direct gap 4.18 eV, as in HSE06. That is also its band gap.", "The transition across r²SCAN's least direct gap, at Γ, is forbidden or nearly so: its Kane energy 2|p|²/m is under 0.01 eV. The first transition at that point whose mean Kane energy is 1 eV or more lies 2.77 eV higher.", "Direct absorption that is under 1 per μm, but can still matter in a thick piece, begins at the least direct gap of 4.18 eV.", "The polarisations' onsets lie close together: their spread, from where one reaches 1 per μm to where all do, is 0.04 eV.", "Up to 11 eV, the mean ε₂, smoothed by 0.1 eV, has a peak of 1.1 at 8.5 eV.", "Spin–orbit coupling, which is left out, narrows the least direct gap by 0.16 eV, and may move the onsets by as much."]}, "run_times": {"this_property": ["HSE06 single point with band energies (20 atoms, 48 k-points, bands at 5 k-points): 30 s on 16 vCPUs (Intel Xeon).", "r²SCAN single point with independent-particle optics (20 atoms, 72 k-points, 36-point k-mesh for the optics, 150 bands, k·p interpolation between the k-points): 80 s on 4 vCPUs (Intel Xeon).", "r²SCAN single point with independent-particle optics (20 atoms, 72 k-points, 1 k-point for the optics, 30 empty bands): 29 s on 4 vCPUs (Intel Xeon).", "Together these used 15 vCPU-minutes."]}}